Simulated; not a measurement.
{"formula": "CeAc2CuS5", "space_group": "Cmc2_1", "property": "plasma frequency and Fermi velocity", "method": {"name": "r²SCAN", "program": "The DFT code and BoltzTraP2 26.3.1", "known_error": "In our tests on 28 metals, its plasma frequencies missed the measured ones by 13% in the median and were mostly too high, most of all in the magnets Fe and FeSn, at 1.7 and 2.6 times the measured."}, "notes": ["BoltzTraP2 interpolated the bands from 273 irreducible k-points. The sums over the Fermi surface are at 300 K, without spin–orbit coupling. The plasma frequency is Drude's, unscreened. All electrons are taken to have one mean free path λ, which isn't calculated. Correlations that make electrons heavier are left out.", "These are the figures of the magnetic order that is given, and can change much with that order.", "Where Ce's 4f states lie at the Fermi level, their correlation can make the real velocity and plasma frequency far lower.", "The remaining notes are on the crystal's structure and ground state.", "r²SCAN leaves the 4f electron of trivalent Ce at the Fermi level, which can make an insulator a metal. A partly filled 4f shell has several states in r²SCAN, and a calculation can end in one that is up to 0.1 eV per atom above the lowest.", "r²SCAN can give a metal moments that are too large, or that the real one lacks, and can choose the wrong order."], "caution": "Some of these results are doubtful; see the notes after them.", "values": {"plasma_frequency_eV": 0.67, "rms_fermi_velocity_1e5_m_per_s": 1.44, "resistivity_times_mean_free_path_1e-16_ohm_m2": 339, "lowest_plasma_frequency_eV": 0.51, "highest_plasma_frequency_eV": 0.74, "resistivity_times_mean_free_path_along_best_axis_1e-16_ohm_m2": 248, "resistivity_times_mean_free_path_along_worst_axis_1e-16_ohm_m2": 576, "spin_polarisation_of_current_percent": 9}, "structure": {"cell": {"a": 4.117, "b": 17.024, "c": 12.516}, "sites": [["Ce", "4a", 0, 0.1769, 0], ["Cu", "4a", 0, 0.452, 0.394], ["Ac", "4a", 0, 0.1131, 0.6664], ["Ac", "4a", 0, 0.1225, 0.3184], ["S", "4a", 0, 0.0153, 0.9764], ["S", "4a", 0, 0.2981, 0.6585], ["S", "4a", 0, 0.3174, 0.3398], ["S", "4a", 0, 0.3434, 0.9929], ["S", "4a", 0, 0.4914, 0.7269]], "relaxed_in": "r²SCAN", "starting_structure": "a calculated one from the Alexandria database"}, "ground_state": {"method": "r²SCAN", "program": "dft", "energy_above_hull_meV_per_atom": 10, "magnetic_order": "ferromagnetic", "kind_of_order_is_decided_in_this_method": false}, "notes_on_the_results": {"notes": ["The plasma frequency is 0.74 eV along a, 0.73 along c and 0.51 along b, with a root mean square of 0.67.", "The resistivity times λ is 248 × 10⁻¹⁶ Ω m² along a, 326 along c and 576 along b, with a harmonic mean of 339.", "The mean plasma frequency is 0.49 eV for the majority spin and 0.45 eV for the minority spin, which add in squares. In these sums the two spins have 0.19 and 0.01 states per eV and atom, with root-mean-square velocities of 1.10 and 3.65 × 10⁵ m/s. With one relaxation time, the current's spin polarisation is 9%, in favour of the majority spin.", "In this method it has few carriers, whose number rests on a slight overlap of the bands, so these figures are only rough.", "The remaining notes are on the crystal's structure and ground state.", "The magnetic order is undecided, since the lowest states are too close to rank with confidence.", "The magnetic order is in doubt, since the runs that ranked the orders may have filled the orbitals differently.", "The ground state's bands, in r²SCAN, touch or overlap only slightly, and that functional can close a real gap."]}, "run_times": {"this_property": ["r²SCAN single point with band energies, 8 runs (18 atoms, 192 k-points, spin-polarised): from 2.9 min (bands at 48 k-points) to 30 min (bands at 320 k-points) on 16 vCPUs, summing to 2.3 h.", "BoltzTraP2, band interpolation and Boltzmann transport, 3 runs (18 atoms, 7 bands): from 3 s (48 irreducible k-points) to 4 s (273 irreducible k-points) on 4 vCPUs (AMD EPYC), summing to 10 s.", "Together these used 37 vCPU-hours."]}}